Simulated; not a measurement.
{"material": "RhSn₂ on CdS(0001)", "family": "metallic compounds on III–V and II–VI semiconductors", "design": {"semiconductor": "CdS", "face": "(0001)", "contact": "RhSn2"}, "name": "RhSn₂ on CdS(0001)", "semiconductor": "CdS", "semiconductor_face": "(0001)", "contact": "RhSn2", "contact_structure": "relaxed from COD 1523795", "contact_space_group": "I4/mcm", "spin": "none, so any magnetic order is left out", "terminating_element": null, "segregated_element": null, "method": "Periodic cells of alternating semiconductor and contact, each with two interfaces and its own orientation of the contact, which takes the strain. The learned potential PET-MAD chose each cell's endings and arrangement. Our DFT code then relaxed all but the semiconductor's middle in r²SCAN (PAW, 480 eV). A barrier joins r²SCAN's Fermi level to the bulk's HSE06 band edges through the electrostatic potential in that middle, with spin–orbit coupling in the valence edge. It is the named face's, and the interface energy is the mean of that face's and the opposite one's. The interface energy is against the bulk semiconductor and the strained contact, whose strain energy is the learned potential's, at the chemical potentials given, which are in the middle of any range that is left free, and against the pure element for any added atoms. That with no reservoir has each cell at the potentials that favour it least, of those that the two crystals allow. A relaxation has settled once its forces are under 0.12 eV/Å and the next step promises under 0.03 eV, or once they are under 0.35 eV/Å and two steps have gained under 0.03 eV.", "check_against_measurements": {"summary": "This method failed its comparison with measurements on such contacts. Against 47 published barriers of cleanly laid contacts on III–V crystals, nearly all pure metals and two on an antimony-covered face, it was 0.30 eV off (root mean square), and 0.19 eV too low on average. The difference between two contacts on one crystal was 0.22 eV off, which is worse than the 0.17 eV of predicting none, though the difference between two semiconductors under one metal did beat that. These compounds, the ordered alloys and interface energies are unchecked. So these values are this method's, and aren't known to be a real contact's.", "properties": {}}, "notes": ["on this polar face the barrier is rough, as the potential's slope in the semiconductor's middle is followed in a straight line to the face", "every interface is clean and at 0 K; the search lets the outer 3 to 4 Å of each crystal mix, which for a reactive metal can take up most or all of the contact, as that may be only 11 Å thick", "the search is short and can miss the lowest arrangement, and the barriers have no image lowering or band bending", "the k-mesh is shifted to leave out the zone's centre, so states at a band's very edge aren't sampled; a negative barrier means that the Fermi level lies in the band, and its size is rough", "VASP supplied the band edges' small steps from the k-mesh to the true extrema, and the spin–orbit shift", "the search could add or remove outer atoms, so the element that meets the contact needn't be the one that usually ends this face", "the comparison with measurements above has no II–VI crystal; in a separate one, electron barriers on ZnS, ZnTe and CdTe were nearly 0.4 eV too low"], "caution": "Some of these results are doubtful; see the notes after them.", "electron_barrier_eV": 0.22, "hole_barrier_eV": 1.94, "hse06_band_gap_eV": 2.16, "interface_energy_J_per_m2": 0.82, "interface_energy_with_no_reservoir_J_per_m2": 1.28, "values_are": "means over the cells", "cells_without_a_result": 0, "barrier_standard_error_eV": 0.08, "barrier_standard_error_is": "from the 0.14 eV by which such a contact's cells usually scatter", "chemical_potentials_against_the_elements_eV": {"Cd": -0.81, "S": -0.81, "Rh": -0.66, "Sn": -0.33}, "cells": [{"contact_face": "(112)", "contact_strains_percent": [5.1, 2.7], "area_angstrom2": 105.4, "formula": "Cd49Rh23S56Sn49", "electron_barrier_eV": 0.31, "hole_barrier_eV": 1.86, "interface_energy_J_per_m2": 0.78, "rough_electron_barrier_at_the_opposite_face_eV": 0.31, "k_mesh": [4, 4, 1], "largest_force_eV_per_angstrom": 0.081, "relaxation_settled": true, "thickest_mixed_layer_angstrom": 0.0, "contact_atoms": 72, "contact_atoms_over_3.6_angstrom_from_the_semiconductors": 52, "structure_from_the_learned_potential": {"lattice_angstrom": [[-2.085, 10.835, 0.0], [-8.341, -7.223, 0.0], [-2.285, -3.804, 40.024]], "species": ["Sn", "Sn", "Sn", "Sn", "Rh", "Rh", "Rh", "Rh", "Sn", "Sn", "Sn", "Sn", "Rh", "Rh", "Sn", "Sn", "Sn", "Rh", "Rh", "Sn", "Sn", "Sn", "Sn", "S", "S", "S", "S", "S", "S", "S", "Cd", "Cd", "Cd", "Cd", "Cd", "Cd", "Cd", "S", "S", "S", "S", "S", "S", "S", "Cd", "Cd", "Cd", "Cd", "Cd", "Cd", "Cd", "S", "S", "S", "S", "S", "S", "S", "Cd", "Cd", "Cd", "Cd", "Cd", "Cd", "Cd", "S", "S", "S", "S", "S", "S", "S", "Cd", "Cd", "Cd", "Cd", "Cd", "Cd", "Cd", "S", "S", "S", "S", "S", "S", "S", "Cd", "Cd", "Cd", "Cd", "Cd", "Cd", "Cd", "S", "S", "S", "S", "S", "S", "S", "Cd", "Cd", "Cd", "Cd", "Cd", "Cd", "Cd", "S", "S", "S", "S", "S", "S", "S", "Cd", "Cd", "Cd", "Cd", "Cd", "Cd", "Cd", "S", "S", "S", "S", "S", "S", "S", "Sn", "Sn", "Sn", "Sn", "Rh", "Sn", "Sn", "Rh", "Rh", "Sn", "Sn", "Sn", "Sn", "Rh", "Rh", "Sn", "Rh", "Rh", "Sn", "Sn", "Sn", "Sn", "Sn", "Sn", "Sn", "Sn", "Sn", "Sn", "Sn", "Rh", "Rh", "Rh", "Rh", "Sn", "Sn", "Sn", "Sn", "Sn", "Sn", "Sn", "Sn", "Rh", "Rh", "Rh", "Rh", "Sn", "Sn", "Sn", "Sn"], "cartesian_positions_angstrom": [[-6.207, 5.125, -17.632], [-1.915, 0.211, -17.65], [-6.094, -3.302, -17.506], [-1.943, 8.742, -17.489], [-4.456, -1.094, -17.595], [-7.684, 2.537, -17.562], [-3.481, 6.398, -17.608], [-8.623, -4.504, -17.548], [-2.982, 3.597, -17.075], [-7.461, -0.055, -16.268], [-5.084, 8.008, -15.899], [-7.305, -6.28, -15.767], [-4.714, 5.14, -15.445], [-1.791, 1.595, -15.404], [-6.367, 2.886, -15.281], [-4.256, 0.348, -15.321], [-8.385, -3.133, -15.132], [-5.8, -1.95, -15.135], [-9.042, 1.924, -15.084], [-2.111, 6.443, -14.988], [-1.205, -0.93, -14.531], [-7.076, 6.235, -14.517], [-3.497, 3.196, -14.1], [-6.187, -1.302, -12.681], [-8.444, 2.329, -12.603], [-8.341, -4.759, -12.37], [-2.092, 5.973, -12.253], [-1.988, -1.205, -12.093], [-6.368, 6.054, -12.05], [-4.19, 2.431, -11.806], [-8.248, -0.044, -11.658], [-4.257, -0.144, -11.499], [-6.485, 3.554, -11.449], [-10.27, 3.722, -11.393], [-4.133, 7.17, -11.369], [-6.408, -3.482, -11.336], [-1.887, 3.625, -11.177], [-8.306, 0.004, -9.057], [-4.191, -0.019, -8.936], [-6.319, 3.604, -8.897], [-10.408, 3.61, -8.875], [-4.172, 7.218, -8.838], [-6.27, -3.568, -8.828], [-2.08, 3.627, -8.707], [-4.229, 2.39, -8.067], [-2.104, -1.188, -8.054], [-6.274, 6.008, -8.047], [-2.027, 6.091, -8.045], [-8.355, 2.352, -8.033], [-6.279, -1.153, -8.025], [-8.312, -4.837, -8.016], [-8.341, -4.816, -5.5], [-2.085, 6.019, -5.5], [-6.256, -1.204, -5.5], [-8.341, 2.408, -5.5], [-2.085, -1.204, -5.5], [-4.17, 2.408, -5.5], [-6.256, 6.019, -5.5], [-6.256, -3.612, -4.666], [-8.341, 0.0, -4.666], [-4.17, 0.0, -4.666], [-6.256, 3.612, -4.666], [0.0, 0.0, -4.666], [-2.085, 3.612, -4.666], [-4.17, 7.223, -4.666], [-6.256, -3.612, -2.112], [-8.341, 0.0, -2.112], [-4.17, 0.0, -2.112], [-6.256, 3.612, -2.112], [0.0, 0.0, -2.112], [-2.085, 3.612, -2.112], [-4.17, 7.223, -2.112], [-8.341, -4.816, -1.277], [-2.085, 6.019, -1.277], [-6.256, -1.204, -1.277], [-8.341, 2.408, -1.277], [-2.085, -1.204, -1.277], [-4.17, 2.408, -1.277], [-6.256, 6.019, -1.277], [-8.341, -4.816, 1.277], [-2.085, 6.019, 1.277], [-6.256, -1.204, 1.277], [-8.341, 2.408, 1.277], [-2.085, -1.204, 1.277], [-4.17, 2.408, 1.277], [-6.256, 6.019, 1.277], [-6.256, -3.612, 2.112], [-8.341, 0.0, 2.112], [-4.17, 0.0, 2.112], [-6.256, 3.612, 2.112], [0.0, 0.0, 2.112], [-2.085, 3.612, 2.112], [-4.17, 7.223, 2.112], [-6.256, -3.612, 4.666], [-8.341, 0.0, 4.666], [-4.17, 0.0, 4.666], [-6.256, 3.612, 4.666], [0.0, 0.0, 4.666], [-2.085, 3.612, 4.666], [-4.17, 7.223, 4.666], [-8.341, -4.816, 5.5], [-2.085, 6.019, 5.5], [-6.256, -1.204, 5.5], [-8.341, 2.408, 5.5], [-2.085, -1.204, 5.5], [-4.17, 2.408, 5.5], [-6.256, 6.019, 5.5], [-2.077, -1.269, 8.026], [-8.384, -4.848, 8.038], [-6.215, 6.038, 8.045], [-4.146, 2.393, 8.039], [-2.056, 6.111, 8.078], [-6.365, -1.291, 8.082], [-8.379, 2.485, 8.117], [-4.212, -0.061, 8.638], [-2.069, 3.688, 8.719], [-6.269, 3.691, 8.903], [-8.313, 0.103, 8.975], [-6.293, -3.711, 8.933], [-4.183, 7.21, 8.965], [-0.089, 0.016, 8.969], [-4.231, -1.116, 11.021], [-5.65, 2.535, 11.109], [-5.918, -5.053, 11.093], [-1.756, 3.874, 11.362], [-0.774, -0.16, 11.438], [-3.892, 7.03, 11.544], [-8.352, 0.015, 11.579], [-3.313, 2.029, 11.97], [-6.424, -1.347, 12.319], [-7.304, -6.37, 12.678], [-7.638, 2.154, 12.947], [-2.732, -0.277, 12.881], [-3.627, -2.84, 12.969], [-3.417, 5.102, 13.045], [-6.09, -3.812, 13.206], [-5.181, 3.162, 13.453], [-8.626, -3.28, 13.882], [-4.97, 0.344, 14.117], [-6.783, 4.996, 14.553], [-2.74, 8.211, 14.722], [-7.441, -5.419, 15.187], [-1.984, 5.567, 15.262], [-1.66, 0.823, 15.126], [-3.13, -1.651, 15.396], [-6.678, 1.899, 15.487], [-7.937, -0.441, 15.605], [-5.854, -2.698, 15.566], [-3.65, 3.15, 15.551], [-4.927, 6.507, 16.252], [-9.116, 2.872, 16.078], [-4.908, 0.106, 17.132], [-0.744, 3.715, 17.039], [-1.786, -1.408, 17.705], [-6.012, -5.101, 17.672], [-6.055, 3.379, 17.744], [-1.913, 6.993, 17.726], [-7.488, 0.856, 17.956], [-3.45, 4.666, 17.737], [-4.44, -2.589, 17.809], [-0.301, 1.04, 17.676], [-2.902, 1.824, 18.544], [-7.143, -1.81, 18.644], [-5.084, 6.297, 19.386], [-9.253, 2.658, 19.309], [-1.968, 4.69, 20.107], [-6.078, 1.139, 20.177], [-4.023, -1.252, 20.14], [-8.26, -4.898, 20.116], [-5.666, -3.724, 20.079], [-1.396, -0.071, 20.092], [-4.514, 3.54, 20.1], [-8.984, -0.034, 20.123], [-3.129, 7.966, 20.98], [-7.25, 4.342, 20.862], [-3.055, 1.724, 21.781], [-7.395, -2.132, 21.821]]}, "structure_relaxed_in_r2scan": {"lattice_angstrom": [[-2.085, 10.835, 0.0], [-8.341, -7.223, 0.0], [-2.192, -3.833, 40.079]], "species": ["Sn", "Sn", "Sn", "Sn", "Rh", "Rh", "Rh", "Rh", "Sn", "Sn", "Sn", "Sn", "Rh", "Rh", "Sn", "Sn", "Sn", "Rh", "Rh", "Sn", "Sn", "Sn", "Sn", "S", "S", "S", "S", "S", "S", "S", "Cd", "Cd", "Cd", "Cd", "Cd", "Cd", "Cd", "S", "S", "S", "S", "S", "S", "S", "Cd", "Cd", "Cd", "Cd", "Cd", "Cd", "Cd", "S", "S", "S", "S", "S", "S", "S", "Cd", "Cd", "Cd", "Cd", "Cd", "Cd", "Cd", "S", "S", "S", "S", "S", "S", "S", "Cd", "Cd", "Cd", "Cd", "Cd", "Cd", "Cd", "S", "S", "S", "S", "S", "S", "S", "Cd", "Cd", "Cd", "Cd", "Cd", "Cd", "Cd", "S", "S", "S", "S", "S", "S", "S", "Cd", "Cd", "Cd", "Cd", "Cd", "Cd", "Cd", "S", "S", "S", "S", "S", "S", "S", "Cd", "Cd", "Cd", "Cd", "Cd", "Cd", "Cd", "S", "S", "S", "S", "S", "S", "S", "Sn", "Sn", "Sn", "Sn", "Rh", "Sn", "Sn", "Rh", "Rh", "Sn", "Sn", "Sn", "Sn", "Rh", "Rh", "Sn", "Rh", "Rh", "Sn", "Sn", "Sn", "Sn", "Sn", "Sn", "Sn", "Sn", "Sn", "Sn", "Sn", "Rh", "Rh", "Rh", "Rh", "Sn", "Sn", "Sn", "Sn", "Sn", "Sn", "Sn", "Sn", "Rh", "Rh", "Rh", "Rh", "Sn", "Sn", "Sn", "Sn"], "cartesian_positions_angstrom": [[-6.202, 5.136, -17.66], [-1.939, 0.2, -17.7], [-6.14, -3.305, -17.555], [-1.955, 8.743, -17.518], [-4.418, -1.17, -17.658], [-7.704, 2.519, -17.606], [-3.407, 6.325, -17.651], [-8.609, -4.564, -17.606], [-2.995, 3.583, -17.113], [-7.466, -0.007, -16.268], [-5.071, 8.011, -15.918], [-7.305, -6.238, -15.739], [-4.723, 5.209, -15.449], [-1.789, 1.613, -15.452], [-6.384, 2.957, -15.303], [-4.252, 0.355, -15.404], [-8.388, -3.133, -15.187], [-5.786, -1.907, -15.166], [-9.024, 1.988, -15.091], [-2.161, 6.484, -15.033], [-1.202, -0.923, -14.59], [-7.095, 6.298, -14.543], [-3.441, 3.251, -14.138], [-6.166, -1.3, -12.678], [-8.44, 2.329, -12.59], [-8.328, -4.794, -12.29], [-2.066, 5.932, -12.216], [-1.96, -1.218, -12.136], [-6.391, 6.061, -12.07], [-4.193, 2.432, -11.851], [-8.237, -0.051, -11.677], [-4.221, -0.137, -11.525], [-6.481, 3.559, -11.47], [-10.271, 3.688, -11.363], [-4.12, 7.147, -11.419], [-6.41, -3.469, -11.327], [-1.904, 3.586, -11.165], [-8.302, -0.001, -9.046], [-4.182, -0.023, -8.944], [-6.312, 3.605, -8.903], [-10.408, 3.591, -8.838], [-4.17, 7.21, -8.865], [-6.264, -3.57, -8.811], [-2.08, 3.618, -8.684], [-4.228, 2.382, -8.075], [-2.108, -1.207, -8.059], [-6.262, 6.008, -8.055], [-2.029, 6.088, -8.059], [-8.339, 2.344, -8.039], [-6.272, -1.152, -8.032], [-8.306, -4.843, -8.024], [-8.341, -4.816, -5.5], [-2.085, 6.019, -5.5], [-6.256, -1.204, -5.5], [-8.341, 2.408, -5.5], [-2.085, -1.204, -5.5], [-4.17, 2.408, -5.5], [-6.256, 6.019, -5.5], [-6.256, -3.612, -4.666], [-8.341, 0.0, -4.666], [-4.17, 0.0, -4.666], [-6.256, 3.612, -4.666], [0.0, 0.0, -4.666], [-2.085, 3.612, -4.666], [-4.17, 7.223, -4.666], [-6.256, -3.612, -2.112], [-8.341, 0.0, -2.112], [-4.17, 0.0, -2.112], [-6.256, 3.612, -2.112], [0.0, 0.0, -2.112], [-2.085, 3.612, -2.112], [-4.17, 7.223, -2.112], [-8.341, -4.816, -1.277], [-2.085, 6.019, -1.277], [-6.256, -1.204, -1.277], [-8.341, 2.408, -1.277], [-2.085, -1.204, -1.277], [-4.17, 2.408, -1.277], [-6.256, 6.019, -1.277], [-8.341, -4.816, 1.277], [-2.085, 6.019, 1.277], [-6.256, -1.204, 1.277], [-8.341, 2.408, 1.277], [-2.085, -1.204, 1.277], [-4.17, 2.408, 1.277], [-6.256, 6.019, 1.277], [-6.256, -3.612, 2.112], [-8.341, 0.0, 2.112], [-4.17, 0.0, 2.112], [-6.256, 3.612, 2.112], [0.0, 0.0, 2.112], [-2.085, 3.612, 2.112], [-4.17, 7.223, 2.112], [-6.256, -3.612, 4.666], [-8.341, 0.0, 4.666], [-4.17, 0.0, 4.666], [-6.256, 3.612, 4.666], [0.0, 0.0, 4.666], [-2.085, 3.612, 4.666], [-4.17, 7.223, 4.666], [-8.341, -4.816, 5.5], [-2.085, 6.019, 5.5], [-6.256, -1.204, 5.5], [-8.341, 2.408, 5.5], [-2.085, -1.204, 5.5], [-4.17, 2.408, 5.5], [-6.256, 6.019, 5.5], [-2.103, -1.244, 8.018], [-8.401, -4.814, 8.026], [-6.239, 6.059, 8.034], [-4.172, 2.425, 8.032], [-2.08, 6.132, 8.073], [-6.383, -1.264, 8.069], [-8.396, 2.507, 8.102], [-4.236, -0.019, 8.671], [-2.091, 3.711, 8.743], [-6.298, 3.727, 8.938], [-8.335, 0.128, 8.984], [-6.307, -3.676, 8.943], [-4.211, 7.233, 8.978], [-0.107, 0.045, 8.953], [-4.252, -1.217, 10.976], [-5.733, 2.503, 11.096], [-5.967, -5.014, 11.097], [-1.785, 3.844, 11.381], [-0.818, -0.122, 11.416], [-3.932, 6.989, 11.556], [-8.381, 0.019, 11.571], [-3.392, 2.0, 11.938], [-6.432, -1.326, 12.327], [-7.361, -6.334, 12.676], [-7.699, 2.174, 12.944], [-2.769, -0.31, 12.815], [-3.626, -2.833, 13.045], [-3.423, 5.07, 13.056], [-6.084, -3.783, 13.244], [-5.214, 3.158, 13.459], [-8.636, -3.148, 13.896], [-4.998, 0.352, 14.12], [-6.801, 5.014, 14.563], [-2.749, 8.283, 14.635], [-7.579, -5.351, 15.158], [-2.104, 5.621, 15.307], [-1.719, 0.802, 15.064], [-3.194, -1.488, 15.472], [-6.753, 1.925, 15.468], [-7.985, -0.438, 15.606], [-5.868, -2.729, 15.623], [-3.647, 3.109, 15.53], [-4.803, 6.456, 16.207], [-9.13, 2.965, 16.044], [-4.853, 0.056, 17.14], [-0.684, 3.605, 17.032], [-1.706, -1.388, 17.715], [-5.9, -5.115, 17.768], [-6.036, 3.329, 17.737], [-1.864, 7.002, 17.752], [-7.361, 0.779, 17.956], [-3.308, 4.516, 17.753], [-4.318, -2.789, 17.807], [-0.04, 0.973, 17.798], [-2.93, 1.848, 18.618], [-7.16, -1.836, 18.649], [-4.993, 6.259, 19.373], [-9.162, 2.646, 19.33], [-1.919, 4.647, 20.139], [-6.018, 1.066, 20.196], [-3.993, -1.291, 20.126], [-8.216, -4.9, 20.187], [-5.714, -3.573, 20.144], [-1.508, 0.054, 20.08], [-4.608, 3.622, 20.083], [-8.922, -0.018, 20.134], [-3.063, 7.916, 20.99], [-7.165, 4.26, 20.896], [-2.982, 1.703, 21.849], [-7.334, -2.1, 21.825]]}}, {"contact_face": "(110)", "contact_strains_percent": [5.1, -3.5], "area_angstrom2": 105.4, "formula": "Cd54Rh17S56Sn46", "electron_barrier_eV": 0.19, "hole_barrier_eV": 1.97, "interface_energy_J_per_m2": 0.92, "rough_electron_barrier_at_the_opposite_face_eV": 0.35, "k_mesh": [4, 4, 1], "largest_force_eV_per_angstrom": 0.08, "relaxation_settled": true, "thickest_mixed_layer_angstrom": 0.0, "contact_atoms": 63, "contact_atoms_over_3.6_angstrom_from_the_semiconductors": 48, "structure_from_the_learned_potential": {"lattice_angstrom": [[-2.085, 10.835, 0.0], [-8.341, -7.223, 0.0], [-4.32, 0.043, 40.207]], "species": ["Sn", "Sn", "Sn", "Sn", "Sn", "Sn", "Sn", "Sn", "Sn", "Sn", "Sn", "Sn", "Sn", "Sn", "Sn", "Sn", "Rh", "S", "S", "S", "S", "S", "S", "S", "Cd", "Cd", "Cd", "Cd", "Cd", "Cd", "Cd", "S", "S", "S", "S", "S", "S", "S", "Cd", "Cd", "Cd", "Cd", "Cd", "Cd", "Cd", "S", "S", "S", "S", "S", "S", "S", "Cd", "Cd", "Cd", "Cd", "Cd", "Cd", "Cd", "S", "S", "S", "S", "S", "S", "S", "Cd", "Cd", "Cd", "Cd", "Cd", "Cd", "Cd", "S", "S", "S", "S", "S", "S", "S", "Cd", "Cd", "Cd", "Cd", "Cd", "Cd", "Cd", "S", "S", "S", "S", "S", "S", "S", "Cd", "Cd", "Cd", "Cd", "Cd", "Cd", "Cd", "S", "S", "S", "S", "S", "S", "S", "Cd", "Cd", "Cd", "Cd", "Cd", "Cd", "Cd", "S", "S", "S", "S", "S", "S", "S", "Cd", "Cd", "Cd", "Cd", "Cd", "Sn", "Sn", "Sn", "Sn", "Sn", "Sn", "Sn", "Sn", "Sn", "Sn", "Sn", "Sn", "Sn", "Sn", "Rh", "Rh", "Rh", "Rh", "Rh", "Rh", "Rh", "Rh", "Sn", "Sn", "Sn", "Sn", "Sn", "Sn", "Sn", "Sn", "Sn", "Sn", "Sn", "Sn", "Sn", "Sn", "Sn", "Sn", "Rh", "Rh", "Rh", "Rh", "Rh", "Rh", "Rh", "Rh"], "cartesian_positions_angstrom": [[-4.228, 0.512, -17.695], [-8.314, -3.058, -17.754], [-5.164, 5.891, -17.61], [-9.384, 2.386, -17.621], [-2.153, -1.752, -16.206], [-2.097, 6.594, -16.196], [-5.222, -2.322, -16.134], [-7.393, -0.26, -16.147], [-2.857, 3.731, -16.082], [-1.179, 1.12, -16.102], [-6.51, 2.74, -16.018], [-8.038, 5.424, -16.026], [-4.084, 1.459, -14.66], [-8.185, -3.809, -14.63], [-9.215, 1.913, -14.564], [-5.433, 6.491, -14.55], [-3.172, 7.838, -14.189], [-6.29, -1.22, -12.432], [-2.14, 6.206, -12.412], [-2.032, -1.335, -12.421], [-4.148, 2.332, -12.212], [-8.402, -4.783, -12.22], [-8.391, 2.432, -12.178], [-6.277, 6.022, -12.139], [-2.144, 3.814, -11.525], [-6.242, 3.575, -11.434], [-4.191, -0.242, -11.473], [-8.305, -0.094, -11.435], [-0.152, -0.032, -11.39], [-6.308, -3.484, -11.378], [-4.144, 7.242, -11.22], [-2.109, 3.643, -8.961], [-6.258, 3.593, -8.891], [-4.155, -0.004, -8.932], [-8.35, -7.189, -8.868], [-8.332, -0.001, -8.888], [-6.265, -3.599, -8.852], [-4.177, 7.225, -8.734], [-4.156, 2.401, -8.058], [-8.358, 2.402, -8.05], [-8.382, -4.771, -8.05], [-6.236, -1.179, -8.041], [-6.29, 5.99, -8.036], [-2.052, 6.01, -8.032], [-2.09, -1.166, -8.027], [-8.341, -4.816, -5.5], [-2.085, 6.019, -5.5], [-6.256, -1.204, -5.5], [-8.341, 2.408, -5.5], [-2.085, -1.204, -5.5], [-4.17, 2.408, -5.5], [-6.256, 6.019, -5.5], [-6.256, -3.612, -4.666], [-8.341, 0.0, -4.666], [-4.17, 0.0, -4.666], [-6.256, 3.612, -4.666], [0.0, 0.0, -4.666], [-2.085, 3.612, -4.666], [-4.17, 7.223, -4.666], [-6.256, -3.612, -2.112], [-8.341, 0.0, -2.112], [-4.17, 0.0, -2.112], [-6.256, 3.612, -2.112], [0.0, 0.0, -2.112], [-2.085, 3.612, -2.112], [-4.17, 7.223, -2.112], [-8.341, -4.816, -1.277], [-2.085, 6.019, -1.277], [-6.256, -1.204, -1.277], [-8.341, 2.408, -1.277], [-2.085, -1.204, -1.277], [-4.17, 2.408, -1.277], [-6.256, 6.019, -1.277], [-8.341, -4.816, 1.277], [-2.085, 6.019, 1.277], [-6.256, -1.204, 1.277], [-8.341, 2.408, 1.277], [-2.085, -1.204, 1.277], [-4.17, 2.408, 1.277], [-6.256, 6.019, 1.277], [-6.256, -3.612, 2.112], [-8.341, 0.0, 2.112], [-4.17, 0.0, 2.112], [-6.256, 3.612, 2.112], [0.0, 0.0, 2.112], [-2.085, 3.612, 2.112], [-4.17, 7.223, 2.112], [-6.256, -3.612, 4.666], [-8.341, 0.0, 4.666], [-4.17, 0.0, 4.666], [-6.256, 3.612, 4.666], [0.0, 0.0, 4.666], [-2.085, 3.612, 4.666], [-4.17, 7.223, 4.666], [-8.341, -4.816, 5.5], [-2.085, 6.019, 5.5], [-6.256, -1.204, 5.5], [-8.341, 2.408, 5.5], [-2.085, -1.204, 5.5], [-4.17, 2.408, 5.5], [-6.256, 6.019, 5.5], [-2.065, -1.214, 8.049], [-8.352, -4.833, 8.043], [-6.253, 6.007, 8.061], [-4.15, 2.391, 8.063], [-6.279, -1.176, 8.081], [-8.327, 2.397, 8.085], [-2.049, 6.004, 8.079], [-4.153, -0.02, 8.828], [-6.268, -3.608, 8.78], [-10.412, 3.609, 8.845], [-4.151, 7.208, 8.805], [-6.229, 3.597, 8.872], [-2.075, 3.595, 8.878], [-8.355, 0.016, 8.981], [-4.1, -0.1, 11.41], [-6.381, -3.663, 11.344], [-4.163, 7.216, 11.379], [-0.067, 0.022, 11.44], [-6.141, 3.604, 11.438], [-2.066, 3.564, 11.457], [-8.373, 0.067, 11.567], [-6.326, 6.034, 12.22], [-6.253, -1.229, 12.253], [-4.133, 2.288, 12.436], [-8.292, 2.512, 12.362], [-2.102, 6.01, 12.482], [-2.103, -1.31, 12.691], [-8.38, -4.827, 12.729], [-5.451, 1.261, 15.016], [-6.356, 6.631, 15.027], [-2.176, 10.099, 15.121], [-6.459, -1.721, 15.045], [-9.47, -2.427, 15.066], [-2.27, 1.662, 15.034], [-7.482, 3.625, 15.052], [-3.288, 7.066, 15.088], [-8.471, 0.539, 16.35], [-4.326, 4.184, 16.282], [-7.412, -4.897, 16.384], [-3.323, -1.227, 16.316], [-1.017, 0.628, 17.336], [-5.546, -3.086, 17.222], [-2.049, 6.041, 17.342], [-6.605, 2.336, 17.316], [-1.917, 3.251, 17.232], [-5.717, -0.294, 17.318], [-2.978, 8.676, 17.31], [-6.728, 5.109, 17.297], [-3.802, 1.476, 18.026], [-7.962, -2.14, 18.035], [-4.837, 6.87, 18.034], [-9.024, 3.26, 18.076], [-8.96, -5.084, 19.536], [-4.772, -1.564, 19.504], [-10.009, 0.372, 19.513], [-5.818, 3.815, 19.519], [-1.793, -0.892, 19.54], [-5.932, -4.603, 19.483], [-2.819, 4.491, 19.492], [-6.972, 0.821, 19.551], [-9.024, 3.28, 21.078], [-4.874, 6.933, 21.006], [-7.999, -2.204, 21.009], [-3.745, 1.478, 21.048], [-2.962, 8.644, 21.816], [-6.777, 5.116, 21.712], [-1.829, 3.263, 21.806], [-5.667, -0.28, 21.764], [-1.023, 0.591, 21.822], [-5.557, -3.07, 21.733], [-2.079, 6.02, 21.669], [-6.612, 2.334, 21.832]]}, "structure_relaxed_in_r2scan": {"lattice_angstrom": [[-2.085, 10.835, 0.0], [-8.341, -7.223, 0.0], [-4.3, 0.026, 40.228]], "species": ["Sn", "Sn", "Sn", "Sn", "Sn", "Sn", "Sn", "Sn", "Sn", "Sn", "Sn", "Sn", "Sn", "Sn", "Sn", "Sn", "Rh", "S", "S", "S", "S", "S", "S", "S", "Cd", "Cd", "Cd", "Cd", "Cd", "Cd", "Cd", "S", "S", "S", "S", "S", "S", "S", "Cd", "Cd", "Cd", "Cd", "Cd", "Cd", "Cd", "S", "S", "S", "S", "S", "S", "S", "Cd", "Cd", "Cd", "Cd", "Cd", "Cd", "Cd", "S", "S", "S", "S", "S", "S", "S", "Cd", "Cd", "Cd", "Cd", "Cd", "Cd", "Cd", "S", "S", "S", "S", "S", "S", "S", "Cd", "Cd", "Cd", "Cd", "Cd", "Cd", "Cd", "S", "S", "S", "S", "S", "S", "S", "Cd", "Cd", "Cd", "Cd", "Cd", "Cd", "Cd", "S", "S", "S", "S", "S", "S", "S", "Cd", "Cd", "Cd", "Cd", "Cd", "Cd", "Cd", "S", "S", "S", "S", "S", "S", "S", "Cd", "Cd", "Cd", "Cd", "Cd", "Sn", "Sn", "Sn", "Sn", "Sn", "Sn", "Sn", "Sn", "Sn", "Sn", "Sn", "Sn", "Sn", "Sn", "Rh", "Rh", "Rh", "Rh", "Rh", "Rh", "Rh", "Rh", "Sn", "Sn", "Sn", "Sn", "Sn", "Sn", "Sn", "Sn", "Sn", "Sn", "Sn", "Sn", "Sn", "Sn", "Sn", "Sn", "Rh", "Rh", "Rh", "Rh", "Rh", "Rh", "Rh", "Rh"], "cartesian_positions_angstrom": [[-4.277, 0.524, -17.733], [-8.334, -3.029, -17.765], [-5.156, 5.867, -17.591], [-9.389, 2.447, -17.555], [-2.156, -1.741, -16.21], [-2.123, 6.61, -16.234], [-5.238, -2.331, -16.124], [-7.424, -0.26, -16.151], [-2.911, 3.798, -16.114], [-1.236, 1.116, -16.108], [-6.518, 2.732, -16.024], [-7.978, 5.389, -16.046], [-4.09, 1.55, -14.711], [-8.068, -3.962, -14.709], [-9.148, 1.805, -14.56], [-5.445, 6.561, -14.564], [-3.162, 7.838, -14.191], [-6.277, -1.209, -12.405], [-2.13, 6.195, -12.396], [-2.02, -1.328, -12.406], [-4.143, 2.306, -12.224], [-8.382, -4.768, -12.23], [-8.394, 2.438, -12.152], [-6.244, 6.011, -12.122], [-2.137, 3.8, -11.557], [-6.235, 3.562, -11.453], [-4.168, -0.239, -11.477], [-8.304, -0.084, -11.431], [-0.135, -0.014, -11.405], [-6.28, -3.495, -11.408], [-4.133, 7.241, -11.231], [-2.104, 3.638, -8.966], [-6.25, 3.587, -8.892], [-4.15, -0.007, -8.916], [-8.348, -7.19, -8.863], [-8.329, -0.003, -8.869], [-6.261, -3.606, -8.858], [-4.174, 7.221, -8.731], [-4.15, 2.402, -8.07], [-8.352, 2.406, -8.063], [-8.377, -4.772, -8.063], [-6.232, -1.189, -8.055], [-6.288, 5.985, -8.05], [-2.054, 6.003, -8.044], [-2.083, -1.173, -8.037], [-8.341, -4.816, -5.5], [-2.085, 6.019, -5.5], [-6.256, -1.204, -5.5], [-8.341, 2.408, -5.5], [-2.085, -1.204, -5.5], [-4.17, 2.408, -5.5], [-6.256, 6.019, -5.5], [-6.256, -3.612, -4.666], [-8.341, 0.0, -4.666], [-4.17, 0.0, -4.666], [-6.256, 3.612, -4.666], [0.0, 0.0, -4.666], [-2.085, 3.612, -4.666], [-4.17, 7.223, -4.666], [-6.256, -3.612, -2.112], [-8.341, 0.0, -2.112], [-4.17, 0.0, -2.112], [-6.256, 3.612, -2.112], [0.0, 0.0, -2.112], [-2.085, 3.612, -2.112], [-4.17, 7.223, -2.112], [-8.341, -4.816, -1.277], [-2.085, 6.019, -1.277], [-6.256, -1.204, -1.277], [-8.341, 2.408, -1.277], [-2.085, -1.204, -1.277], [-4.17, 2.408, -1.277], [-6.256, 6.019, -1.277], [-8.341, -4.816, 1.277], [-2.085, 6.019, 1.277], [-6.256, -1.204, 1.277], [-8.341, 2.408, 1.277], [-2.085, -1.204, 1.277], [-4.17, 2.408, 1.277], [-6.256, 6.019, 1.277], [-6.256, -3.612, 2.112], [-8.341, 0.0, 2.112], [-4.17, 0.0, 2.112], [-6.256, 3.612, 2.112], [0.0, 0.0, 2.112], [-2.085, 3.612, 2.112], [-4.17, 7.223, 2.112], [-6.256, -3.612, 4.666], [-8.341, 0.0, 4.666], [-4.17, 0.0, 4.666], [-6.256, 3.612, 4.666], [0.0, 0.0, 4.666], [-2.085, 3.612, 4.666], [-4.17, 7.223, 4.666], [-8.341, -4.816, 5.5], [-2.085, 6.019, 5.5], [-6.256, -1.204, 5.5], [-8.341, 2.408, 5.5], [-2.085, -1.204, 5.5], [-4.17, 2.408, 5.5], [-6.256, 6.019, 5.5], [-2.062, -1.21, 8.033], [-8.356, -4.834, 8.028], [-6.25, 6.025, 8.043], [-4.153, 2.398, 8.042], [-6.283, -1.178, 8.06], [-8.334, 2.405, 8.068], [-2.06, 6.007, 8.067], [-4.154, -0.018, 8.833], [-6.273, -3.609, 8.806], [-10.418, 3.613, 8.883], [-4.152, 7.222, 8.854], [-6.232, 3.608, 8.869], [-2.075, 3.595, 8.899], [-8.358, 0.018, 8.991], [-4.095, -0.087, 11.388], [-6.429, -3.673, 11.34], [-4.162, 7.26, 11.405], [-0.071, 0.003, 11.46], [-6.146, 3.647, 11.404], [-2.083, 3.553, 11.456], [-8.357, 0.066, 11.552], [-6.349, 6.067, 12.25], [-6.23, -1.238, 12.281], [-4.177, 2.302, 12.431], [-8.248, 2.504, 12.374], [-2.091, 6.013, 12.512], [-2.111, -1.27, 12.738], [-8.434, -4.835, 12.732], [-5.45, 1.285, 15.03], [-6.318, 6.636, 15.034], [-2.12, 10.043, 15.18], [-6.483, -1.714, 15.051], [-9.461, -2.449, 15.069], [-2.266, 1.637, 15.059], [-7.492, 3.634, 15.051], [-3.282, 7.083, 15.119], [-8.445, 0.509, 16.275], [-4.324, 4.184, 16.2], [-7.39, -4.911, 16.353], [-3.325, -1.238, 16.308], [-0.994, 0.644, 17.331], [-5.548, -3.101, 17.195], [-2.049, 6.045, 17.349], [-6.617, 2.326, 17.339], [-1.921, 3.25, 17.252], [-5.711, -0.304, 17.335], [-2.996, 8.685, 17.383], [-6.706, 5.115, 17.299], [-3.805, 1.484, 18.01], [-7.952, -2.124, 18.024], [-4.841, 6.867, 18.032], [-9.03, 3.213, 18.076], [-8.949, -5.061, 19.531], [-4.762, -1.598, 19.501], [-9.981, 0.372, 19.51], [-5.794, 3.781, 19.492], [-1.819, -0.869, 19.553], [-5.949, -4.613, 19.463], [-2.838, 4.508, 19.478], [-6.978, 0.806, 19.549], [-9.029, 3.279, 21.07], [-4.888, 6.953, 21.009], [-8.023, -2.231, 21.008], [-3.729, 1.47, 21.056], [-2.987, 8.642, 21.844], [-6.762, 5.113, 21.645], [-1.839, 3.269, 21.828], [-5.635, -0.279, 21.74], [-1.013, 0.602, 21.774], [-5.59, -3.08, 21.739], [-2.086, 6.025, 21.653], [-6.636, 2.323, 21.877]]}}, {"contact_face": "(211)", "contact_strains_percent": [4.9, -6.3], "area_angstrom2": 90.4, "formula": "Cd42Rh18S47Sn39", "electron_barrier_eV": 0.17, "hole_barrier_eV": 1.99, "interface_energy_J_per_m2": 0.76, "rough_electron_barrier_at_the_opposite_face_eV": 0.29, "k_mesh": [4, 4, 1], "largest_force_eV_per_angstrom": 0.074, "relaxation_settled": true, "thickest_mixed_layer_angstrom": 0.0, "contact_atoms": 57, "contact_atoms_over_3.6_angstrom_from_the_semiconductors": 41, "structure_from_the_learned_potential": {"lattice_angstrom": [[-4.17, -7.223, 0.0], [8.341, -7.223, 0.0], [3.655, -0.773, 38.659]], "species": ["Sn", "Sn", "Sn", "Sn", "Rh", "Rh", "Rh", "Rh", "Sn", "Sn", "Sn", "Sn", "Sn", "Sn", "Sn", "Rh", "Rh", "Sn", "S", "S", "S", "S", "S", "S", "Cd", "Cd", "Cd", "Cd", "Cd", "Cd", "S", "S", "S", "S", "S", "S", "Cd", "Cd", "Cd", "Cd", "Cd", "Cd", "S", "S", "S", "S", "S", "S", "Cd", "Cd", "Cd", "Cd", "Cd", "Cd", "S", "S", "S", "S", "S", "S", "Cd", "Cd", "Cd", "Cd", "Cd", "Cd", "S", "S", "S", "S", "S", "S", "Cd", "Cd", "Cd", "Cd", "Cd", "Cd", "S", "S", "S", "S", "S", "S", "Cd", "Cd", "Cd", "Cd", "Cd", "Cd", "S", "S", "S", "S", "S", "S", "Cd", "Cd", "Cd", "Cd", "Cd", "Cd", "S", "S", "S", "S", "Sn", "S", "Sn", "Sn", "Sn", "Sn", "Sn", "Sn", "Rh", "Rh", "Rh", "Rh", "Sn", "Sn", "Sn", "Sn", "Sn", "Sn", "Sn", "Sn", "Rh", "Rh", "Rh", "Rh", "Sn", "Sn", "Sn", "Sn", "Sn", "Sn", "Sn", "Sn", "Rh", "Rh", "Rh", "Rh", "Sn", "Sn", "Sn", "Sn"], "cartesian_positions_angstrom": [[2.872, -7.522, -17.826], [-1.454, -3.847, -17.742], [6.066, -7.634, -17.31], [1.787, -4.112, -17.362], [2.437, -10.728, -16.534], [-1.88, -6.47, -17.411], [8.494, -7.351, -15.926], [3.846, -3.398, -15.92], [0.39, -6.349, -15.66], [4.529, -9.697, -15.541], [-0.643, -2.578, -15.164], [2.83, -12.646, -14.759], [2.179, -1.609, -14.778], [1.402, -8.96, -14.829], [5.985, -12.703, -14.916], [5.918, -7.779, -14.618], [1.429, -4.23, -14.577], [3.865, -5.69, -14.534], [0.188, -4.718, -12.49], [-2.03, -8.313, -12.204], [6.208, -8.354, -12.278], [2.031, -8.516, -12.329], [4.055, -11.999, -12.354], [4.161, -4.91, -12.045], [-2.031, -3.605, -11.642], [0.085, -7.055, -11.474], [8.294, -7.166, -11.425], [2.126, -3.523, -11.359], [2.063, -10.868, -11.281], [4.134, -7.345, -11.28], [-2.083, -3.632, -9.041], [-0.002, -7.169, -8.932], [8.33, -7.218, -8.887], [2.082, -3.577, -8.834], [2.079, -10.838, -8.782], [4.144, -7.276, -8.778], [4.214, -12.032, -8.043], [4.14, -4.84, -8.037], [-0.025, -4.774, -8.042], [-2.075, -8.38, -8.046], [6.274, -8.489, -8.049], [2.009, -8.417, -8.017], [4.17, -4.816, -5.5], [-2.085, -8.427, -5.5], [4.17, -12.039, -5.5], [2.085, -8.427, -5.5], [0.0, -4.816, -5.5], [6.256, -8.427, -5.5], [2.085, -10.835, -4.666], [0.0, -7.223, -4.666], [6.256, -10.835, -4.666], [4.17, -7.223, -4.666], [2.085, -3.612, -4.666], [0.0, 0.0, -4.666], [2.085, -10.835, -2.112], [0.0, -7.223, -2.112], [6.256, -10.835, -2.112], [4.17, -7.223, -2.112], [2.085, -3.612, -2.112], [0.0, 0.0, -2.112], [4.17, -4.816, -1.277], [-2.085, -8.427, -1.277], [4.17, -12.039, -1.277], [2.085, -8.427, -1.277], [0.0, -4.816, -1.277], [6.256, -8.427, -1.277], [4.17, -4.816, 1.277], [-2.085, -8.427, 1.277], [4.17, -12.039, 1.277], [2.085, -8.427, 1.277], [0.0, -4.816, 1.277], [6.256, -8.427, 1.277], [2.085, -10.835, 2.112], [0.0, -7.223, 2.112], [6.256, -10.835, 2.112], [4.17, -7.223, 2.112], [2.085, -3.612, 2.112], [0.0, 0.0, 2.112], [2.085, -10.835, 4.666], [0.0, -7.223, 4.666], [6.256, -10.835, 4.666], [4.17, -7.223, 4.666], [2.085, -3.612, 4.666], [0.0, 0.0, 4.666], [4.17, -4.816, 5.5], [-2.085, -8.427, 5.5], [4.17, -12.039, 5.5], [2.085, -8.427, 5.5], [0.0, -4.816, 5.5], [6.256, -8.427, 5.5], [4.276, -12.057, 8.013], [-2.091, -8.45, 8.024], [4.074, -4.766, 8.095], [1.998, -8.429, 8.081], [6.33, -8.447, 8.073], [0.0, -4.793, 8.135], [4.2, -7.248, 8.603], [2.132, -10.861, 8.664], [6.264, -10.825, 8.998], [-0.089, -7.207, 8.904], [-4.144, -7.183, 8.996], [2.015, -3.536, 9.043], [2.406, -12.157, 10.89], [3.92, -7.481, 11.146], [-0.848, -6.964, 11.444], [6.002, -10.868, 11.652], [0.698, -0.589, 11.648], [1.587, -3.054, 11.64], [4.273, -5.057, 11.757], [5.834, -8.431, 12.508], [-0.126, -4.655, 12.82], [3.723, -12.036, 13.073], [0.185, -8.633, 13.074], [3.016, -9.127, 13.633], [3.187, -3.678, 13.581], [7.721, -7.342, 13.838], [5.09, -8.107, 15.039], [0.973, -4.594, 15.169], [-2.785, -6.914, 15.372], [1.066, -10.78, 15.375], [-0.769, -2.389, 15.424], [3.312, -5.993, 15.17], [0.403, -7.153, 15.582], [4.71, -10.786, 15.777], [2.372, -2.448, 15.896], [6.624, -6.121, 16.054], [-1.447, -4.924, 16.43], [2.779, -8.91, 16.391], [4.647, -13.045, 17.8], [0.277, -9.094, 17.521], [0.777, -4.605, 17.871], [4.958, -8.174, 17.817], [-0.049, -1.253, 18.149], [4.032, -4.736, 18.066], [-1.417, -7.141, 18.353], [2.748, -10.744, 18.32], [6.039, -10.929, 18.733], [2.019, -7.266, 18.562], [2.272, -2.729, 19.004], [6.332, -6.051, 18.832], [-0.211, -3.161, 20.236], [4.263, -7.068, 20.257], [0.288, -9.375, 20.432], [4.307, -12.979, 20.646], [-0.576, -5.96, 20.898], [3.416, -9.514, 20.856]]}, "structure_relaxed_in_r2scan": {"lattice_angstrom": [[-4.17, -7.223, 0.0], [8.341, -7.223, 0.0], [3.644, -0.769, 38.701]], "species": ["Sn", "Sn", "Sn", "Sn", "Rh", "Rh", "Rh", "Rh", "Sn", "Sn", "Sn", "Sn", "Sn", "Sn", "Sn", "Rh", "Rh", "Sn", "S", "S", "S", "S", "S", "S", "Cd", "Cd", "Cd", "Cd", "Cd", "Cd", "S", "S", "S", "S", "S", "S", "Cd", "Cd", "Cd", "Cd", "Cd", "Cd", "S", "S", "S", "S", "S", "S", "Cd", "Cd", "Cd", "Cd", "Cd", "Cd", "S", "S", "S", "S", "S", "S", "Cd", "Cd", "Cd", "Cd", "Cd", "Cd", "S", "S", "S", "S", "S", "S", "Cd", "Cd", "Cd", "Cd", "Cd", "Cd", "S", "S", "S", "S", "S", "S", "Cd", "Cd", "Cd", "Cd", "Cd", "Cd", "S", "S", "S", "S", "S", "S", "Cd", "Cd", "Cd", "Cd", "Cd", "Cd", "S", "S", "S", "S", "Sn", "S", "Sn", "Sn", "Sn", "Sn", "Sn", "Sn", "Rh", "Rh", "Rh", "Rh", "Sn", "Sn", "Sn", "Sn", "Sn", "Sn", "Sn", "Sn", "Rh", "Rh", "Rh", "Rh", "Sn", "Sn", "Sn", "Sn", "Sn", "Sn", "Sn", "Sn", "Rh", "Rh", "Rh", "Rh", "Sn", "Sn", "Sn", "Sn"], "cartesian_positions_angstrom": [[2.849, -7.593, -17.83], [-1.446, -3.849, -17.744], [6.042, -7.678, -17.328], [1.791, -4.123, -17.376], [2.347, -10.616, -16.87], [-1.919, -6.469, -17.401], [8.425, -7.346, -16.007], [3.879, -3.398, -15.915], [0.325, -6.334, -15.69], [4.484, -9.768, -15.588], [-0.628, -2.561, -15.145], [2.632, -12.604, -14.993], [2.182, -1.562, -14.872], [1.451, -8.94, -14.881], [5.812, -12.651, -14.933], [5.931, -7.835, -14.634], [1.422, -4.226, -14.623], [3.793, -5.676, -14.48], [0.202, -4.72, -12.468], [-2.024, -8.318, -12.243], [6.242, -8.381, -12.279], [2.04, -8.543, -12.304], [4.158, -11.993, -12.318], [4.182, -4.924, -11.996], [-1.995, -3.614, -11.571], [0.094, -7.076, -11.491], [8.314, -7.15, -11.453], [2.148, -3.511, -11.383], [2.126, -10.903, -11.306], [4.145, -7.387, -11.31], [-2.057, -3.624, -8.98], [0.011, -7.177, -8.932], [8.342, -7.218, -8.893], [2.101, -3.572, -8.841], [2.092, -10.848, -8.788], [4.156, -7.278, -8.788], [4.224, -12.037, -8.055], [4.157, -4.845, -8.052], [0.01, -4.784, -8.049], [-2.065, -8.378, -8.055], [6.288, -8.47, -8.054], [2.03, -8.428, -8.031], [4.17, -4.816, -5.5], [-2.085, -8.427, -5.5], [4.17, -12.039, -5.5], [2.085, -8.427, -5.5], [0.0, -4.816, -5.5], [6.256, -8.427, -5.5], [2.085, -10.835, -4.666], [0.0, -7.223, -4.666], [6.256, -10.835, -4.666], [4.17, -7.223, -4.666], [2.085, -3.612, -4.666], [0.0, 0.0, -4.666], [2.085, -10.835, -2.112], [0.0, -7.223, -2.112], [6.256, -10.835, -2.112], [4.17, -7.223, -2.112], [2.085, -3.612, -2.112], [0.0, 0.0, -2.112], [4.17, -4.816, -1.277], [-2.085, -8.427, -1.277], [4.17, -12.039, -1.277], [2.085, -8.427, -1.277], [0.0, -4.816, -1.277], [6.256, -8.427, -1.277], [4.17, -4.816, 1.277], [-2.085, -8.427, 1.277], [4.17, -12.039, 1.277], [2.085, -8.427, 1.277], [0.0, -4.816, 1.277], [6.256, -8.427, 1.277], [2.085, -10.835, 2.112], [0.0, -7.223, 2.112], [6.256, -10.835, 2.112], [4.17, -7.223, 2.112], [2.085, -3.612, 2.112], [0.0, 0.0, 2.112], [2.085, -10.835, 4.666], [0.0, -7.223, 4.666], [6.256, -10.835, 4.666], [4.17, -7.223, 4.666], [2.085, -3.612, 4.666], [0.0, 0.0, 4.666], [4.17, -4.816, 5.5], [-2.085, -8.427, 5.5], [4.17, -12.039, 5.5], [2.085, -8.427, 5.5], [0.0, -4.816, 5.5], [6.256, -8.427, 5.5], [4.282, -12.02, 8.007], [-2.082, -8.453, 8.01], [4.114, -4.762, 8.052], [2.015, -8.417, 8.071], [6.334, -8.433, 8.068], [0.005, -4.796, 8.122], [4.211, -7.225, 8.66], [2.15, -10.834, 8.742], [6.278, -10.81, 9.017], [-0.086, -7.21, 8.924], [-4.131, -7.152, 8.986], [2.045, -3.556, 9.028], [2.363, -12.168, 10.929], [3.877, -7.497, 11.173], [-0.819, -6.992, 11.455], [5.973, -10.884, 11.67], [0.681, -0.56, 11.641], [1.565, -3.014, 11.596], [4.147, -4.986, 11.694], [5.8, -8.418, 12.525], [-0.1, -4.584, 12.827], [3.735, -12.017, 13.055], [0.22, -8.635, 13.096], [3.034, -9.067, 13.637], [3.205, -3.658, 13.691], [7.712, -7.32, 13.828], [5.124, -8.091, 15.071], [0.949, -4.596, 15.196], [-2.786, -6.937, 15.389], [1.094, -10.766, 15.408], [-0.788, -2.401, 15.433], [3.309, -6.004, 15.166], [0.447, -7.17, 15.612], [4.706, -10.796, 15.804], [2.376, -2.474, 16.002], [6.637, -6.127, 16.069], [-1.466, -4.937, 16.489], [2.792, -8.899, 16.386], [4.611, -13.08, 17.809], [0.32, -9.087, 17.609], [0.752, -4.618, 17.898], [4.967, -8.214, 17.85], [-0.069, -1.273, 18.164], [4.02, -4.728, 18.104], [-1.439, -7.166, 18.362], [2.73, -10.746, 18.33], [6.014, -10.968, 18.806], [2.042, -7.246, 18.592], [2.25, -2.723, 18.998], [6.278, -6.036, 18.856], [-0.18, -3.191, 20.254], [4.226, -7.101, 20.278], [0.28, -9.387, 20.436], [4.242, -13.032, 20.644], [-0.605, -5.959, 20.866], [3.452, -9.554, 20.872]]}}], "notes_on_the_results": {"notes": ["in cells 1 and 3 the two interfaces together are rich in the semiconductor's anions, as the search could choose among a face's endings and add atoms; a real contact with fewer to draw on could have another barrier", "at electron barriers under 0.18 eV the Fermi level is inside r²SCAN's own conduction band, whose electrons may hold the barrier up", "the search could add or remove atoms at the chemical potentials given, as if from a reservoir, and the interface energy includes what that gained; had the two crystals been their only source, with pure elements left over, the same cells would give 1.28 J/m², or less if those elements reacted in turn", "the calculated gap is 0.2 to 0.4 eV narrower than the measured one"]}, "run_times": ["structure search with the learned potential PET-MAD, 3 runs (146 to 177 atoms): 744 to 1,202 s each on 16 vCPUs (AMD EPYC).", "r²SCAN relaxation in our DFT code, 3 runs (146 to 177 atoms): 281 to 418 s each on 16 vCPUs (AMD EPYC).", "r²SCAN single point in our DFT code (177 atoms): 841 s on 60 vCPUs (AMD EPYC).", "r²SCAN single point in our DFT code, 2 runs (146 to 173 atoms): 163 to 241 s each on 60 vCPUs (AMD EPYC)."]}